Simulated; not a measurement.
{"material": "amorphous Hf₀.₇Ga₀.₃O₁.₈₅ on Ga₂AsP", "family": "amorphous insulators on silicon, germanium and other cubic channels", "design": {"channel": "Ga2AsP", "host": "Hf", "guest": "Ga", "share": 0.3, "nitrogen": 0}, "what": "one periodic stack of amorphous Hf₀.₇Ga₀.₃O₁.₈₅ and Ga₂AsP(001), with two interfaces", "formula": "Ga62Hf32As20O97P20", "method": "A stack is periodic, with two abrupt interfaces on Ga₂AsP(001), and has no native oxide, interlayer, hydrogen or fixed charge. Both of the channel's faces end in Ga. The insulator has just enough extra anions to take the electrons of the faces' cut bonds. The channel is an unstrained, ordered cell of eight atoms, and not a random alloy. The insulator was melted and quenched between the faces by the learned potential PET-MAD, with every mass set to 25 u, under restraints that keep the channel whole, its back bonds free of anions, the anions apart and the film unpolarised. Then r²SCAN relaxed it for up to about eight steps at one k-point, with the channel's inner planes held, and lined up the two sides by the potentials at their atoms. The insulator's edges are medians over 6 cells of the glass alone, which PET-MAD quenched and r²SCAN relaxed. They are from PBE0 with 1/ε∞ of exact exchange, in one snapshot of PET-MAD's zero-point and 300 K vibrations. The channel's edges are HSE06's at r²SCAN's lattice, with the valence edge raised as spin–orbit coupling raises r²SCAN's. The code is our DFT code, but for the channel's lattice and spin–orbit shift and the glass's ε∞, which are VASP's.", "check_against_measurements": {"summary": "This method failed its check, against internal photoemission from one group on 12 channels and photoemission from seven groups on silicon. Between channels, a change in the insulator's conduction edge over the channel's valence edge was 0.68 eV off (root mean square), where 0.5 was allowed and predicting no change gives 0.70. A change of insulator was 0.69 eV off for electrons, against 0.64, and 0.87 for holes, against 0.92. Without silica, both were about twice as far off as predicting no change. Against internal photoemission, the conduction edges of insulators other than silica lay 0.5 eV too low on silicon, on average, and 0.5 eV too high on germanium. Barriers for holes were 0.7 eV too high on average, and Al₂O₃'s and HfO₂'s on silicon 0.9 to 2.3 eV too high. Nine of the alloy channels weren't compared, SiGe among them. The channel's gap, which the barrier for electrons subtracts, is unchecked, as are the density, the permittivity and the bonds.", "properties": {}}, "caveats": ["The potential feels no long-range field, and it sets where the ions near the interface end up, and so the interface's dipole. Melting eight pairs again in r²SCAN moved their mean barriers by up to 0.7 eV, and the standard errors leave that out.", "A stack has a gap if r²SCAN gives it over 0.3 eV at its one k-point. The others are averaged in, and the mean is unsound if they are the majority.", "By our own rule, a cell is partly crystallised if its cations' strongest Bragg peak is over half a perfect crystal's. Glassy ones have 0.15 to 0.4 of it, and some lie between.", "The hybrid's gaps of these glasses can miss those of real films by about 2 eV either way. Silica's is 9.9 eV against a measured 8.9 (Afanas'ev and Stesmans, 2000)."], "this_stack": {"electron_barrier_ev": 1.114, "hole_barrier_ev": 3.039, "r2scan_gap_at_one_k_point_ev": 1.893}, "mean_of_all_stacks": {"electron_barrier_ev": 1.272, "hole_barrier_ev": 2.881, "percent_with_a_gap": 100.0}, "partly_crystallised": false, "strongest_bragg_peak_of_the_cations": 0.173, "mean_atom_of_the_channel_faces": {"bonds_to_insulator_anions": 2.062, "bonds_to_insulator_cations": 0.125, "bonds_along_the_face": 0.0, "share_with_under_four_bonds": 0.062}, "largest_force_left_ev_angstrom": 0.049, "quench_ps": 14.4, "structure_from_learned_potential": {"lattice_angstrom": [[11.115, 0.0, 0.0], [0.0, 11.115, 0.0], [0.0, 0.0, 31.604]], "sites_fractional": [["Ga", 0.0145, 0.9906, 0.4458], ["Ga", 0.2736, 0.3203, 0.4554], ["Ga", 0.9978, 0.5064, 0.4258], ["Ga", 0.2222, 0.7106, 0.4352], ["Ga", 0.4728, 0.9992, 0.4445], ["Ga", 0.7771, 0.2999, 0.4372], ["Ga", 0.5185, 0.4911, 0.4288], ["Ga", 0.706, 0.7215, 0.4443], ["P", 0.1343, 0.373, 0.3969], ["As", 0.3604, 0.1381, 0.4001], ["P", 0.1291, 0.871, 0.3975], ["As", 0.378, 0.6199, 0.3925], ["P", 0.6352, 0.3683, 0.3867], ["As", 0.8812, 0.1266, 0.4039], ["P", 0.6107, 0.8738, 0.403], ["As", 0.8628, 0.6425, 0.3925], ["Ga", 0.0056, 0.2442, 0.3538], ["Ga", 0.2492, 0.0038, 0.354], ["Ga", 0.0062, 0.7551, 0.3513], ["Ga", 0.2462, 0.4975, 0.35], ["Ga", 0.4981, 0.2388, 0.3518], ["Ga", 0.745, 0.0015, 0.357], ["Ga", 0.5053, 0.7537, 0.3519], ["Ga", 0.7501, 0.506, 0.3486], ["P", 0.125, 0.125, 0.3077], ["As", 0.375, 0.375, 0.3077], ["P", 0.125, 0.625, 0.3077], ["As", 0.375, 0.875, 0.3077], ["P", 0.625, 0.125, 0.3077], ["As", 0.875, 0.375, 0.3077], ["P", 0.625, 0.625, 0.3077], ["As", 0.875, 0.875, 0.3077], ["Ga", 0.0044, 0.0, 0.2638], ["Ga", 0.2456, 0.25, 0.2638], ["Ga", 0.0044, 0.5, 0.2638], ["Ga", 0.2456, 0.75, 0.2638], ["Ga", 0.5044, 0.0, 0.2638], ["Ga", 0.7456, 0.25, 0.2638], ["Ga", 0.5044, 0.5, 0.2638], ["Ga", 0.7456, 0.75, 0.2638], ["P", 0.125, 0.375, 0.2198], ["As", 0.375, 0.125, 0.2198], ["P", 0.125, 0.875, 0.2198], ["As", 0.375, 0.625, 0.2198], ["P", 0.625, 0.375, 0.2198], ["As", 0.875, 0.125, 0.2198], ["P", 0.625, 0.875, 0.2198], ["As", 0.875, 0.625, 0.2198], ["Ga", 0.0044, 0.25, 0.1759], ["Ga", 0.2456, 0.0, 0.1759], ["Ga", 0.0044, 0.75, 0.1759], ["Ga", 0.2456, 0.5, 0.1759], ["Ga", 0.5044, 0.25, 0.1759], ["Ga", 0.7456, 0.0, 0.1759], ["Ga", 0.5044, 0.75, 0.1759], ["Ga", 0.7456, 0.5, 0.1759], ["P", 0.125, 0.125, 0.1319], ["As", 0.375, 0.375, 0.1319], ["P", 0.125, 0.625, 0.1319], ["As", 0.375, 0.875, 0.1319], ["P", 0.625, 0.125, 0.1319], ["As", 0.875, 0.375, 0.1319], ["P", 0.625, 0.625, 0.1319], ["As", 0.875, 0.875, 0.1319], ["Ga", 0.9979, 0.0078, 0.0884], ["Ga", 0.2451, 0.2559, 0.086], ["Ga", 0.0038, 0.504, 0.0875], ["Ga", 0.244, 0.7558, 0.0892], ["Ga", 0.4959, 0.009, 0.0864], ["Ga", 0.7425, 0.2537, 0.0868], ["Ga", 0.5109, 0.4969, 0.0856], ["Ga", 0.748, 0.7475, 0.0866], ["P", 0.1354, 0.3951, 0.0443], ["As", 0.3702, 0.1366, 0.0372], ["P", 0.1287, 0.8953, 0.0462], ["As", 0.3708, 0.6256, 0.0471], ["P", 0.6352, 0.3757, 0.0367], ["As", 0.8792, 0.1403, 0.0427], ["P", 0.6285, 0.8848, 0.0446], ["As", 0.8778, 0.6251, 0.0398], ["Ga", 0.0138, 0.2791, 0.0003], ["Ga", 0.2088, 0.038, 0.9948], ["Ga", 0.024, 0.7577, 0.0061], ["Ga", 0.236, 0.542, 0.9919], ["Ga", 0.5148, 0.248, 0.991], ["Ga", 0.7299, 0.0322, 0.0029], ["Ga", 0.4722, 0.7822, 0.0119], ["Ga", 0.7961, 0.465, 0.9911], ["Hf", 0.0567, 0.4437, 0.9016], ["O", 0.669, 0.6063, 0.8583], ["O", 0.3936, 0.8603, 0.9716], ["O", 0.5402, 0.4562, 0.6334], ["O", 0.7288, 0.244, 0.7182], ["Hf", 0.1462, 0.5929, 0.5203], ["O", 0.5093, 0.1818, 0.6936], ["O", 0.098, 0.174, 0.7974], ["Ga", 0.2482, 0.8281, 0.754], ["O", 0.456, 0.2999, 0.94], ["Ga", 0.0841, 0.7442, 0.6901], ["O", 0.1926, 0.7681, 0.8059], ["Hf", 0.289, 0.6424, 0.8381], ["O", 0.6392, 0.8496, 0.8142], ["O", 0.6396, 0.5698, 0.4582], ["O", 0.1879, 0.4132, 0.7593], ["O", 0.6752, 0.7393, 0.6999], ["O", 0.7604, 0.9919, 0.8707], ["O", 0.3602, 0.9428, 0.4852], ["O", 0.8847, 0.4226, 0.4591], ["Hf", 0.6392, 0.7295, 0.5559], ["Hf", 0.7617, 0.9943, 0.8084], ["Ga", 0.5496, 0.7963, 0.664], ["Hf", 0.3397, 0.4226, 0.9179], ["O", 0.4669, 0.6995, 0.5761], ["O", 0.3635, 0.4332, 0.5743], ["O", 0.1011, 0.1604, 0.9718], ["O", 0.3352, 0.2151, 0.5036], ["O", 0.6892, 0.3393, 0.4875], ["O", 0.64, 0.8189, 0.6174], ["O", 0.1749, 0.4223, 0.949], ["O", 0.611, 0.1201, 0.9719], ["O", 0.7275, 0.4314, 0.8143], ["O", 0.9998, 0.5976, 0.6834], ["O", 0.0628, 0.4819, 0.6025], ["Hf", 0.8271, 0.8148, 0.6252], ["O", 0.2507, 0.753, 0.8929], ["O", 0.3645, 0.2031, 0.8102], ["Hf", 0.4358, 0.2195, 0.8702], ["O", 0.7269, 0.3027, 0.6388], ["Hf", 0.3853, 0.7901, 0.5242], ["O", 0.243, 0.6562, 0.5728], ["O", 0.9442, 0.943, 0.7958], ["O", 0.0247, 0.2759, 0.8836], ["O", 0.7945, 0.0441, 0.6739], ["O", 0.2147, 0.1949, 0.5699], ["Ga", 0.0996, 0.7314, 0.9216], ["O", 0.7344, 0.5326, 0.944], ["O", 0.5203, 0.9389, 0.6963], ["O", 0.7782, 0.7752, 0.8967], ["O", 0.6422, 0.1048, 0.7767], ["Hf", 0.8222, 0.6216, 0.7045], ["O", 0.0099, 0.0497, 0.8833], ["O", 0.7746, 0.9814, 0.9502], ["O", 0.1095, 0.9966, 0.571], ["O", 0.7212, 0.48, 0.7033], ["O", 0.1057, 0.7772, 0.5241], ["Hf", 0.6213, 0.0413, 0.9112], ["O", 0.4463, 0.4089, 0.8627], ["O", 0.2949, 0.674, 0.4881], ["O", 0.2429, 0.0787, 0.6527], ["O", 0.5707, 0.1025, 0.4743], ["Hf", 0.5958, 0.3651, 0.6868], ["O", 0.8151, 0.6346, 0.6222], ["O", 0.5609, 0.2639, 0.5591], ["O", 0.5991, 0.6171, 0.7704], ["O", 0.2579, 0.5258, 0.6619], ["O", 0.4336, 0.0604, 0.9016], ["Hf", 0.9344, 0.9569, 0.7282], ["Ga", 0.9162, 0.5342, 0.5886], ["Ga", 0.985, 0.1699, 0.8418], ["O", 0.8206, 0.4166, 0.5627], ["O", 0.433, 0.3832, 0.4627], ["Ga", 0.8763, 0.4992, 0.8], ["O", 0.9315, 0.5093, 0.8542], ["O", 0.1517, 0.6803, 0.9778], ["O", 0.9146, 0.8957, 0.4763], ["Hf", 0.5289, 0.2534, 0.4983], ["Hf", 0.8942, 0.9139, 0.9085], ["O", 0.3015, 0.99, 0.7534], ["Hf", 0.0688, 0.2898, 0.7455], ["Hf", 0.3587, 0.3472, 0.766], ["O", 0.9939, 0.837, 0.9549], ["O", 0.921, 0.3758, 0.9662], ["O", 0.4386, 0.6756, 0.6659], ["O", 0.9531, 0.5924, 0.532], ["Hf", 0.3735, 0.5708, 0.6116], ["O", 0.02, 0.3438, 0.6845], ["O", 0.2631, 0.2433, 0.8942], ["O", 0.2184, 0.9985, 0.9371], ["Hf", 0.6515, 0.0665, 0.7124], ["Ga", 0.6108, 0.7618, 0.8648], ["O", 0.3706, 0.5309, 0.7876], ["O", 0.0946, 0.8789, 0.7295], ["Hf", 0.158, 0.8258, 0.5881], ["Ga", 0.0961, 0.478, 0.6592], ["Hf", 0.8789, 0.2158, 0.6675], ["O", 0.9732, 0.1314, 0.719], ["O", 0.0964, 0.6104, 0.4569], ["Ga", 0.2721, 0.3298, 0.5466], ["O", 0.4584, 0.6769, 0.8467], ["O", 0.1772, 0.8001, 0.6478], ["Ga", 0.0864, 0.8874, 0.8313], ["Ga", 0.1393, 0.1423, 0.9131], ["O", 0.9109, 0.8146, 0.684], ["O", 0.2047, 0.6803, 0.7262], ["O", 0.1947, 0.415, 0.5039], ["Hf", 0.8171, 0.6029, 0.8971], ["O", 0.4335, 0.4258, 0.7128], ["O", 0.7516, 0.927, 0.7454], ["O", 0.3722, 0.5516, 0.9559], ["O", 0.5429, 0.87, 0.9009], ["Hf", 0.2384, 0.0515, 0.5244], ["O", 0.611, 0.1797, 0.8718], ["O", 0.8373, 0.1655, 0.8157], ["O", 0.3127, 0.9096, 0.5633], ["O", 0.6428, 0.5462, 0.5498], ["O", 0.8693, 0.6246, 0.7632], ["O", 0.4125, 0.762, 0.7481], ["O", 0.989, 0.6014, 0.9234], ["Hf", 0.591, 0.7819, 0.7569], ["Hf", 0.7255, 0.2775, 0.7821], ["O", 0.9778, 0.7942, 0.5924], ["Hf", 0.3572, 0.5972, 0.7174], ["O", 0.1216, 0.0667, 0.4805], ["Ga", 0.2461, 0.09, 0.7989], ["Hf", 0.6501, 0.3885, 0.5881], ["O", 0.9157, 0.3563, 0.7712], ["Hf", 0.3502, 0.0858, 0.6996], ["O", 0.556, 0.8016, 0.5083], ["O", 0.0141, 0.8031, 0.8732], ["Hf", 0.5558, 0.5098, 0.8191], ["Hf", 0.9221, 0.791, 0.5245], ["Ga", 0.1305, 0.115, 0.6121], ["O", 0.2079, 0.5102, 0.8717], ["O", 0.7837, 0.848, 0.5617], ["O", 0.2175, 0.9854, 0.8419], ["O", 0.2669, 0.2162, 0.7304], ["O", 0.9799, 0.1623, 0.6231], ["O", 0.5477, 0.3471, 0.7803], ["Hf", 0.7766, 0.5042, 0.5046], ["O", 0.7752, 0.6957, 0.4995], ["Hf", 0.3551, 0.8967, 0.9136]]}, "structure_after_r2scan": {"lattice_angstrom": [[11.115, 0.0, 0.0], [0.0, 11.115, 0.0], [0.0, 0.0, 31.604]], "sites_fractional": [["Ga", 0.0094, 0.9834, 0.4475], ["Ga", 0.2745, 0.3071, 0.4545], ["Ga", 0.9947, 0.4999, 0.426], ["Ga", 0.2186, 0.7047, 0.436], ["Ga", 0.474, 0.9929, 0.444], ["Ga", 0.7742, 0.2931, 0.4364], ["Ga", 0.5153, 0.4835, 0.4305], ["Ga", 0.705, 0.711, 0.4458], ["P", 0.1334, 0.3694, 0.397], ["As", 0.36, 0.1343, 0.4006], ["P", 0.1261, 0.8672, 0.3984], ["As", 0.3768, 0.6164, 0.3939], ["P", 0.6333, 0.3661, 0.3867], ["As", 0.8802, 0.1217, 0.4042], ["P", 0.6113, 0.8667, 0.4037], ["As", 0.861, 0.638, 0.3931], ["Ga", 0.0043, 0.2422, 0.354], ["Ga", 0.2456, 0.0009, 0.3541], ["Ga", 0.0041, 0.7525, 0.3515], ["Ga", 0.2444, 0.496, 0.3504], ["Ga", 0.4967, 0.2381, 0.3515], ["Ga", 0.7434, 0.9983, 0.357], ["Ga", 0.5039, 0.7503, 0.3522], ["Ga", 0.7475, 0.5041, 0.3486], ["P", 0.125, 0.125, 0.3077], ["As", 0.375, 0.375, 0.3077], ["P", 0.125, 0.625, 0.3077], ["As", 0.375, 0.875, 0.3077], ["P", 0.625, 0.125, 0.3077], ["As", 0.875, 0.375, 0.3077], ["P", 0.625, 0.625, 0.3077], ["As", 0.875, 0.875, 0.3077], ["Ga", 0.0044, 0.0, 0.2638], ["Ga", 0.2456, 0.25, 0.2638], ["Ga", 0.0044, 0.5, 0.2638], ["Ga", 0.2456, 0.75, 0.2638], ["Ga", 0.5044, 0.0, 0.2638], ["Ga", 0.7456, 0.25, 0.2638], ["Ga", 0.5044, 0.5, 0.2638], ["Ga", 0.7456, 0.75, 0.2638], ["P", 0.125, 0.375, 0.2198], ["As", 0.375, 0.125, 0.2198], ["P", 0.125, 0.875, 0.2198], ["As", 0.375, 0.625, 0.2198], ["P", 0.625, 0.375, 0.2198], ["As", 0.875, 0.125, 0.2198], ["P", 0.625, 0.875, 0.2198], ["As", 0.875, 0.625, 0.2198], ["Ga", 0.0044, 0.25, 0.1759], ["Ga", 0.2456, 0.0, 0.1759], ["Ga", 0.0044, 0.75, 0.1759], ["Ga", 0.2456, 0.5, 0.1759], ["Ga", 0.5044, 0.25, 0.1759], ["Ga", 0.7456, 0.0, 0.1759], ["Ga", 0.5044, 0.75, 0.1759], ["Ga", 0.7456, 0.5, 0.1759], ["P", 0.125, 0.125, 0.1319], ["As", 0.375, 0.375, 0.1319], ["P", 0.125, 0.625, 0.1319], ["As", 0.375, 0.875, 0.1319], ["P", 0.625, 0.125, 0.1319], ["As", 0.875, 0.375, 0.1319], ["P", 0.625, 0.625, 0.1319], ["As", 0.875, 0.875, 0.1319], ["Ga", 0.9994, 0.0056, 0.0885], ["Ga", 0.2465, 0.2517, 0.0865], ["Ga", 0.0027, 0.5032, 0.088], ["Ga", 0.2457, 0.7529, 0.0895], ["Ga", 0.4962, 0.0072, 0.0866], ["Ga", 0.7426, 0.251, 0.0869], ["Ga", 0.5116, 0.496, 0.0858], ["Ga", 0.7471, 0.7456, 0.0869], ["P", 0.1318, 0.3881, 0.0456], ["As", 0.3674, 0.1296, 0.0369], ["P", 0.1275, 0.8874, 0.0466], ["As", 0.3701, 0.6209, 0.0471], ["P", 0.6318, 0.3689, 0.0366], ["As", 0.8766, 0.1342, 0.0426], ["P", 0.6248, 0.8794, 0.0449], ["As", 0.8733, 0.6184, 0.0399], ["Ga", 0.0129, 0.2693, 0.0011], ["Ga", 0.2066, 0.0258, 0.9955], ["Ga", 0.0232, 0.7464, 0.0076], ["Ga", 0.2324, 0.5259, 0.9946], ["Ga", 0.5122, 0.2379, 0.9903], ["Ga", 0.7266, 0.0242, 0.0033], ["Ga", 0.4683, 0.7779, 0.0113], ["Ga", 0.7931, 0.454, 0.992], ["Hf", 0.0407, 0.4219, 0.9074], ["O", 0.6619, 0.5878, 0.8585], ["O", 0.3852, 0.853, 0.9715], ["O", 0.5374, 0.4329, 0.635], ["O", 0.72, 0.2221, 0.722], ["Hf", 0.1462, 0.5792, 0.5198], ["O", 0.5034, 0.1563, 0.6949], ["O", 0.0923, 0.1435, 0.8003], ["Ga", 0.2433, 0.8053, 0.7556], ["O", 0.4533, 0.2848, 0.9386], ["Ga", 0.0837, 0.721, 0.691], ["O", 0.1847, 0.7443, 0.8073], ["Hf", 0.2786, 0.6187, 0.8401], ["O", 0.6345, 0.8226, 0.8153], ["O", 0.6355, 0.5613, 0.4604], ["O", 0.1768, 0.3842, 0.7675], ["O", 0.6745, 0.7127, 0.7015], ["O", 0.7532, 0.9688, 0.8718], ["O", 0.361, 0.9339, 0.4846], ["O", 0.883, 0.4134, 0.459], ["Hf", 0.6335, 0.7093, 0.5572], ["Hf", 0.758, 0.9668, 0.8099], ["Ga", 0.5496, 0.7712, 0.6658], ["Hf", 0.327, 0.4041, 0.9187], ["O", 0.4584, 0.6821, 0.5748], ["O", 0.3593, 0.4157, 0.5754], ["O", 0.0977, 0.1476, 0.9736], ["O", 0.3341, 0.2021, 0.5051], ["O", 0.6854, 0.3286, 0.4867], ["O", 0.6378, 0.7912, 0.6189], ["O", 0.1665, 0.3997, 0.9517], ["O", 0.6077, 0.109, 0.9719], ["O", 0.7183, 0.4101, 0.8156], ["O", 0.9999, 0.574, 0.6862], ["O", 0.0588, 0.4435, 0.6067], ["Hf", 0.8265, 0.7872, 0.626], ["O", 0.2429, 0.7338, 0.8942], ["O", 0.3561, 0.1793, 0.8124], ["Hf", 0.4336, 0.2046, 0.8719], ["O", 0.7244, 0.279, 0.641], ["Hf", 0.3889, 0.7828, 0.5218], ["O", 0.2287, 0.6317, 0.5762], ["O", 0.94, 0.916, 0.7973], ["O", 0.0203, 0.2535, 0.8856], ["O", 0.7894, 0.024, 0.6768], ["O", 0.2087, 0.1808, 0.5708], ["Ga", 0.0928, 0.7114, 0.9231], ["O", 0.7255, 0.5134, 0.9448], ["O", 0.5212, 0.9099, 0.6998], ["O", 0.7687, 0.756, 0.9003], ["O", 0.6357, 0.0764, 0.7791], ["Hf", 0.8207, 0.596, 0.7062], ["O", 0.0048, 0.0261, 0.8845], ["O", 0.7707, 0.9674, 0.9513], ["O", 0.1088, 0.9805, 0.5719], ["O", 0.7177, 0.456, 0.7043], ["O", 0.1053, 0.7638, 0.525], ["Hf", 0.6166, 0.0243, 0.9118], ["O", 0.4333, 0.3942, 0.8628], ["O", 0.2947, 0.6632, 0.4888], ["O", 0.2385, 0.0621, 0.6537], ["O", 0.5704, 0.0922, 0.4756], ["Hf", 0.5902, 0.3424, 0.6881], ["O", 0.8206, 0.6083, 0.6239], ["O", 0.5636, 0.2486, 0.56], ["O", 0.5835, 0.5937, 0.7693], ["O", 0.2565, 0.5012, 0.664], ["O", 0.4305, 0.0447, 0.9019], ["Hf", 0.93, 0.9315, 0.7298], ["Ga", 0.9204, 0.5069, 0.5895], ["Ga", 0.9773, 0.1468, 0.8441], ["O", 0.8198, 0.3958, 0.5627], ["O", 0.4314, 0.3728, 0.4638], ["Ga", 0.8692, 0.4744, 0.8028], ["O", 0.921, 0.4846, 0.8574], ["O", 0.1461, 0.6625, 0.9792], ["O", 0.9131, 0.8884, 0.4794], ["Hf", 0.5269, 0.2418, 0.4995], ["Hf", 0.8872, 0.8934, 0.9104], ["O", 0.2942, 0.9699, 0.7556], ["Hf", 0.0606, 0.2637, 0.7499], ["Hf", 0.3499, 0.3253, 0.7693], ["O", 0.9918, 0.823, 0.9563], ["O", 0.9205, 0.3658, 0.9656], ["O", 0.4372, 0.6522, 0.6672], ["O", 0.9577, 0.5745, 0.5349], ["Hf", 0.3651, 0.553, 0.6124], ["O", 0.0151, 0.3207, 0.6893], ["O", 0.2586, 0.2244, 0.8957], ["O", 0.213, 0.9856, 0.9379], ["Hf", 0.646, 0.0437, 0.7148], ["Ga", 0.5989, 0.7402, 0.8666], ["O", 0.3611, 0.5111, 0.7886], ["O", 0.0912, 0.855, 0.7304], ["Hf", 0.1581, 0.8086, 0.5888], ["Ga", 0.0946, 0.4519, 0.6627], ["Hf", 0.8746, 0.1933, 0.6707], ["O", 0.9666, 0.1067, 0.7224], ["O", 0.0929, 0.6045, 0.4573], ["Ga", 0.2661, 0.3152, 0.5469], ["O", 0.4487, 0.6551, 0.8485], ["O", 0.1747, 0.7815, 0.6488], ["Ga", 0.0812, 0.863, 0.8338], ["Ga", 0.1322, 0.1274, 0.9147], ["O", 0.9076, 0.7903, 0.6851], ["O", 0.2041, 0.6571, 0.7271], ["O", 0.1937, 0.4023, 0.5035], ["Hf", 0.808, 0.585, 0.8982], ["O", 0.4303, 0.4021, 0.7161], ["O", 0.7482, 0.9018, 0.7468], ["O", 0.3643, 0.5289, 0.9579], ["O", 0.5336, 0.8525, 0.901], ["Hf", 0.2359, 0.0387, 0.5255], ["O", 0.609, 0.1635, 0.8724], ["O", 0.8308, 0.1388, 0.8177], ["O", 0.3115, 0.8926, 0.5629], ["O", 0.6434, 0.5282, 0.5521], ["O", 0.8623, 0.5985, 0.7654], ["O", 0.4069, 0.7435, 0.7501], ["O", 0.978, 0.5853, 0.9259], ["Hf", 0.5862, 0.7612, 0.7574], ["Hf", 0.7146, 0.2515, 0.7862], ["O", 0.9772, 0.7822, 0.5933], ["Hf", 0.3587, 0.576, 0.7197], ["O", 0.1198, 0.0565, 0.4818], ["Ga", 0.2417, 0.0632, 0.803], ["Hf", 0.6519, 0.3688, 0.5904], ["O", 0.9077, 0.3295, 0.7753], ["Hf", 0.3418, 0.067, 0.7015], ["O", 0.5607, 0.7873, 0.5083], ["O", 0.0046, 0.7788, 0.8744], ["Hf", 0.5473, 0.4906, 0.8201], ["Hf", 0.9215, 0.7772, 0.5258], ["Ga", 0.1265, 0.0993, 0.6128], ["O", 0.1949, 0.4921, 0.8752], ["O", 0.7797, 0.8234, 0.5634], ["O", 0.2176, 0.9559, 0.8457], ["O", 0.262, 0.1986, 0.7313], ["O", 0.9761, 0.1401, 0.6267], ["O", 0.5369, 0.3206, 0.7855], ["Hf", 0.7753, 0.4879, 0.5055], ["O", 0.782, 0.6772, 0.4992], ["Hf", 0.3455, 0.8833, 0.9126]]}, "definitions": "The barrier for holes is the channel's valence edge less the insulator's, and that for electrons is the insulator's conduction edge less the channel's. By our own rule, the glass's valence edge passes over one filled level for every 20 anions, which in oxides usually puts it 0.2 to 0.7 eV under the highest, and with nitrogen can put it further. Its conduction edge passes over up to as many empty levels that are spread over fewer than ten atoms.", "run_times": ["r²SCAN and HSE06 on the channel's crystal in our DFT code (8 atoms): 49 s on 16 vCPUs (AMD EPYC).", "melt, quench and vibrations of the glass with PET-MAD, 6 runs (114 atoms): 1,248 to 3,515 s each on 4 vCPUs (AMD EPYC, Intel Xeon).", "r²SCAN relaxation of the glass in our DFT code, 6 runs (114 atoms): 141 to 385 s each on 16 vCPUs (AMD EPYC).", "levels of the glass in our DFT code, once with HSE06 and twice with dielectric-dependent PBE0, 6 runs (114 atoms): 635 to 1,113 s each on 16 vCPUs (AMD EPYC, Intel Xeon).", "melt and quench of the insulator on the channel with PET-MAD, 10 runs (231 atoms): 553 to 1,708 s each on 16 vCPUs (AMD EPYC, Intel Xeon).", "r²SCAN relaxation of the stack in our DFT code, 10 runs (231 atoms): 288 to 601 s each on 16 vCPUs (AMD EPYC, Intel Xeon)."]}